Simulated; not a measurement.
{"formula": "Ca2ZnN2", "space_group": "I4/mmm", "property": "point defect", "of": {"defect": "Ca on Zn's site"}, "method": {"name": "DD-RSH-CAM supercell at one k-point, with the atoms held where r²SCAN left them after a search in PBEsol, and corrected for its size", "program": "VASP 6.6.1, with our DFT code for the band gap and the permittivities, and pydefect 0.10.1 for the correction", "known_error": "This sort of defect wasn't checked systematically, but donors' levels deeper than 0.1 eV were 0.4 eV from measured ones on average, and anion vacancies' 0.2 eV."}, "notes": ["Charges from +2 to −2 were calculated, in a supercell of 60 atoms whose images lie 10.1 Å apart. There, at one mean-value k-point, away from Γ, VASP relaxed twelve defect structures with PBEsol, and then, with r²SCAN, the best at each charge that the defect held. A relaxation stops, often at its first step in the second functional, once it is predicted to gain under 4 meV more in the first or 8 meV in the second, and that gain is counted. One that runs out of steps may have up to 50 meV left. The size correction (after Kumagai and Oba) uses a static permittivity of 14.0 to 14.1 by axis.", "An electron that might trap itself beside it wasn't sought. Only the nearest neighbours are listed, so longer bonds may be left out."], "values": {"host_band_gap_eV": 2.1, "stable_charges": [1, 0, -1], "transition_levels": [{"charges": "+1/0", "above_valence_band_eV": 0.48, "below_conduction_band_eV": 1.62}, {"charges": "0/-1", "above_valence_band_eV": 1.96, "below_conduction_band_eV": 0.14}]}, "structure": {"cell": {"a": 3.571, "c": 12.503}, "sites": [["Ca", "4e", 0, 0, 0.3369], ["Zn", "2a", 0, 0, 0], ["N", "4e", 0, 0, 0.1456]], "relaxed_in": "r²SCAN", "starting_structure": "a measured one from the Crystallography Open Database"}, "ground_state": {"method": "r²SCAN", "program": "our DFT code", "energy_above_hull_meV_per_atom": 0, "magnetic_order": "none"}, "notes_on_the_results": {"notes": ["VASP then ran DD-RSH-CAM on five of the defect's structures and on the perfect cell, with the atoms held. Those are the states that were stable in r²SCAN or might become so, and the hybrid hasn't tested any other charge. The valence-band top is the perfect cell's highest level, moved by r²SCAN's step from its k-point to the true top, and the gap of 2.1 eV is DD-RSH-CAM's by our DFT code. DD-RSH-CAM's share of exact exchange falls from 100% at short range to 17% at long range, which is the inverse of the crystal's electronic permittivity, and is half way between at 0.4 Å.", "As the Fermi level rises through the gap, the defect's charge goes from +1 to 0, then −1. (+1/0) lies 0.48 eV above the valence-band top and 1.62 eV below the conduction-band bottom. (0/−1) lies 1.96 eV above the valence-band top and 0.14 eV below the conduction-band bottom.", "Counting from the valence-band top, the study from r²SCAN's energies, in HSE06's gap of 1.6 eV, has (+1/0) at 0.34 eV. That puts (+1/0) 1.30 eV below HSE06's conduction-band bottom.", "At a charge of 0, it has 2 N at 2.17 Å, where Zn had 2 N at 1.82 Å, and lies 0.8 Å off the site. At a charge of −1, with one unpaired electron, it has 2 N at 2.17 Å, where Zn had 2 N at 1.82 Å. At a charge of +1, with one unpaired electron and 79% of the atoms' spin on two N, it has 2 N at 2.12 Å, where Zn had 2 N at 1.82 Å, and lies 0.7 Å off the site.", "The remaining notes are on the crystal's structure and ground state.", "At its size, the gap in r²SCAN is typically 20 to 40% too narrow, by our tests, and can be under half the real one."]}, "run_times": {"this_property": ["Our DFT code, r²SCAN DFPT permittivity and Born charges with their ground state (5 atoms, 288 k-points, further k-points of its own for the field's response): 21 s on 4 vCPUs (AMD EPYC).", "Our DFT code, RPA@r²SCAN dielectric matrix at one q-point with its ground state (5 atoms, 9 k-points, 716 empty bands, 150 eV screening cutoff): 7 s on 4 vCPUs (AMD EPYC).", "Our DFT code, DD-RSH-CAM single point (5 atoms, 243 k-points): 21 s on 16 vCPUs (AMD EPYC).", "Our DFT code, DD-RSH-CAM's screened stand-in single point with band energies (5 atoms, 243 k-points, bands at 4 k-points): 47 s on 16 vCPUs (AMD EPYC).", "Our DFT code, r²SCAN single point (5 atoms, 147 k-points): 5 s on 4 vCPUs (AMD EPYC).", "Our DFT code, HSE06 single point with band energies (5 atoms, 243 k-points, bands at 4 k-points): 34 s on 16 vCPUs (AMD EPYC).", "Our DFT code, r²SCAN single point with band energies (5 atoms, 243 k-points, bands at 4 k-points): 5 s on 4 vCPUs (AMD EPYC).", "Our DFT code, r²SCAN DFPT Γ-point phonons, permittivity and Born charges with their ground state (5 atoms, 288 k-points, further k-points of its own for the field's response): 30 s on 4 vCPUs (Intel Xeon 6975P-C).", "pydefect, finite-size charge corrections, 19 runs: 2 to 3 s each on 4 vCPUs, summing to 43 s.", "Its runs, timed or not, include those on the perfect crystal, and the semilocal search for the defect's structures."]}}